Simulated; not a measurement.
{"material": "amorphous SiO₂/largely crystalline HfO₂ with an oxide layer of 75% Be and 25% Mg", "family": "dipole layers between amorphous silica and largely crystalline hafnia", "design": {"dopant": "Be", "codopant": "Mg", "share": 25}, "added_cations_1e14_per_cm2": {"Be": 5.44, "Mg": 1.81}, "method": "Learned potentials made this structure. NEP89 quenched the two films, and PET-MAD relaxed them, and then, with every mass set to 25 u, melted the middle of the stack at 5000 K, held it at 3200 K for 4.5 ps, cooled it to 1400 K in 9 ps and then to 100 K, and relaxed it. r²SCAN at 500 eV (PAW, Γ point, dipole correction) then relaxed it for up to 12 steps, towards 0.12 eV/Å. Atoms tagged 0 stayed where the potentials put them, and those tagged 2 moved as one body. The undoped stacks' and crystalline oxides' values were calculated beforehand in the DFT code, with the same PAW files. A threshold shift is the vacuum step of a blank, which is the same stack with a layer of HfO₂, less this stack's.", "check_against_measurements": "This method missed its check: for six elements, differences between mean shifts were 0.32 V off, where 0.25 was allowed and predicting no change gives 0.44. That supports a large change's direction, and not its size. The other quantities are unchecked. No measured shift was compared for Be.", "limits": "There is no silicon channel, gate metal or fixed charge, and the layer was put at the interface by hand. The potentials have no explicit long-range electrostatics. PET-MAD's energies favour large dipoles more than r²SCAN's do, so it probably exaggerates differences between layers. The slab's free faces can set its gap. The melt's height is fixed by an assumed volume for each oxide, which the added thickness mostly repeats.", "note": "This is one small glass. Its step scatters from glass to glass by 0.6 to 1.2 V, depending on the layer, so only the mean of many is a prediction. A state's shares are as the DFT code divides it among the atoms, and another division would give other shares.", "zero_of_the_shifts": "The blank only adds HfO₂ to HfO₂, which should shift nothing, yet its vacuum step lies 0.26 ± 0.05 V from that of the stack with no layer, for an unknown cause. So the zero of these shifts is unsure by about that much, and those from the blank were mostly more negative than the measured ones.", "threshold_shift_of_all_cells_V": {"mean": 0.016, "standard_error": 0.08, "cells": 127, "mean_from_the_stack_with_no_layer": 0.277}, "r2SCAN": {"vacuum_step_hafnia_less_silica_eV": -1.138, "slab_gap_eV": 3.962, "highest_filled_state_shares": {"O": 0.94, "Si": 0.0, "Hf": 0.06, "Be": 0.01, "Mg": 0.0}, "lowest_empty_state_shares": {"O": 0.36, "Si": 0.01, "Hf": 0.62, "Be": 0.01, "Mg": 0.0}, "threshold_shift_V": -0.008, "largest_force_left_eV_per_angstrom": 0.097, "dopants": {"Be": {"effective_coordination_number": 2.94, "oxygen_bond_angstrom": 1.539, "share_of_its_oxygens_on_Si": 0.27, "share_of_its_oxygens_on_Hf": 0.8}, "Mg": {"effective_coordination_number": 3.79, "oxygen_bond_angstrom": 1.991, "share_of_its_oxygens_on_Si": 0.25, "share_of_its_oxygens_on_Hf": 0.75}}, "Si_O_Si_bridges": 42, "oxygens_on_one_Si": 12, "O_O_bonds": 0}, "structure_from_the_learned_potentials": {"cell_angstrom": [10.5, 10.5, 28.0], "elements": "O O O O O O O O O Si O O Si Si O Si Si Si O O O O O O O Si O O O O O Si O O O O O O O O O O Si Si Si O Si O O O Si O O O Si Si O O Si Si Si O Si O Si Si O O Si O Si Si O Hf O O Hf Hf Hf O O Hf Hf O O O O Hf O O O O Hf Hf Hf Hf Hf O O O O Hf Hf O O O Hf O Hf O O O Hf Hf O O Hf O O Hf O Hf O O O Hf Hf O O O O O O Hf O O O O O O O O O O O O Be Be O Mg O Be Be O O Be Mg O Be O", "tags": "0110111011010100010100100010011100100001110011011111110100010000010011112111221212211112112211111122211222221222112122222212122111112212221211111111111111111111", "positions_angstrom": [[2.528, 2.356, 7.958], [2.94, 9.672, 9.743], [9.911, 0.67, 10.652], [9.384, 2.866, 5.685], [3.619, 10.152, 12.19], [0.455, 4.612, 11.721], [2.602, 9.518, 14.566], [5.701, 1.542, 8.343], [6.279, 2.97, 13.304], [2.085, 8.268, 9.989], [9.777, 0.232, 5.955], [2.576, 7.304, 11.119], [1.121, 2.605, 8.732], [1.168, 5.07, 15.192], [4.651, 5.591, 5.416], [5.046, 5.304, 8.57], [5.757, 1.38, 6.731], [9.79, 9.669, 10.003], [10.267, 6.33, 7.771], [1.776, 5.998, 14.014], [6.161, 8.542, 8.073], [0.676, 4.146, 8.576], [7.154, 8.027, 12.954], [8.3, 8.687, 6.404], [2.06, 7.514, 8.556], [2.782, 2.344, 6.34], [5.345, 2.226, 16.561], [6.246, 7.569, 5.63], [6.214, 5.723, 7.538], [8.647, 9.003, 10.938], [0.578, 8.786, 10.27], [9.415, 5.097, 11.529], [2.756, 3.814, 5.652], [6.211, 10.37, 6.256], [6.85, 2.317, 10.733], [10.495, 1.789, 7.891], [9.468, 9.701, 8.41], [2.093, 6.323, 6.246], [4.251, 1.66, 6.118], [4.457, 1.361, 10.486], [1.4, 2.454, 10.318], [7.044, 7.193, 10.39], [6.706, 8.83, 6.576], [8.045, 3.649, 6.272], [4.124, 10.258, 10.664], [3.562, 1.475, 14.059], [3.29, 5.213, 6.234], [4.144, 3.821, 14.611], [2.769, 3.618, 12.336], [4.817, 6.667, 9.429], [7.42, 2.703, 12.202], [5.306, 3.945, 9.483], [10.285, 10.176, 13.094], [9.033, 6.54, 12.24], [1.117, 7.121, 7.285], [9.896, 0.95, 12.257], [1.428, 1.684, 5.691], [7.371, 4.934, 5.444], [9.78, 4.975, 8.537], [1.315, 3.208, 11.751], [6.162, 5.963, 5.933], [6.855, 2.518, 6.295], [9.676, 9.382, 6.839], [8.59, 4.231, 7.712], [10.389, 1.69, 6.259], [5.848, 7.935, 9.552], [3.717, 4.89, 7.764], [0.492, 8.458, 6.594], [7.963, 7.726, 11.616], [9.17, 5.325, 9.968], [5.553, 2.336, 9.741], [3.771, 10.353, 13.759], [3.508, 9.123, 22.584], [5.106, 3.694, 18.447], [9.882, 5.206, 18.838], [3.221, 2.857, 17.959], [1.759, 2.723, 22.154], [1.76, 7.972, 22.152], [5.763, 7.902, 14.417], [7.011, 6.682, 22.521], [7.167, 0.301, 17.833], [3.508, 5.308, 21.054], [5.26, 7.971, 22.153], [4.056, 7.112, 13.746], [7.014, 5.351, 18.939], [4.622, 7.422, 16.247], [9.725, 0.582, 15.533], [0.013, 0.058, 21.053], [8.828, 9.021, 17.47], [7.366, 8.028, 15.64], [0.007, 3.873, 22.578], [5.258, 9.438, 20.765], [1.877, 8.599, 18.749], [5.181, 6.795, 18.23], [9.912, 2.578, 15.477], [8.631, 6.521, 14.803], [8.862, 7.109, 18.529], [6.823, 5.724, 14.425], [0.01, 6.684, 22.52], [3.511, 1.433, 22.527], [1.76, 4.187, 20.762], [2.8, 7.377, 15.399], [8.474, 4.168, 17.918], [8.762, 9.442, 20.761], [1.762, 1.46, 20.572], [8.763, 6.713, 20.566], [8.759, 2.721, 22.147], [0.01, 9.125, 22.578], [6.167, 3.974, 15.116], [7.007, 3.871, 22.574], [5.256, 1.459, 20.566], [7.011, 1.432, 22.517], [1.839, 1.388, 18.496], [3.369, 2.484, 15.944], [5.259, 6.71, 20.569], [8.375, 4.031, 12.118], [5.258, 2.722, 22.148], [8.759, 4.19, 20.759], [8.765, 1.462, 20.565], [0.009, 5.307, 21.052], [1.762, 6.709, 20.569], [7.01, 0.055, 21.052], [10.053, 4.917, 14.883], [3.51, 3.874, 22.58], [5.375, 9.225, 10.434], [7.009, 5.307, 21.052], [3.51, 0.056, 21.058], [3.09, 0.0, 18.906], [6.825, 8.006, 18.51], [0.441, 2.184, 12.697], [2.084, 0.96, 16.449], [3.977, 5.247, 18.956], [1.762, 9.436, 20.76], [8.761, 7.974, 22.149], [8.441, 1.543, 12.732], [3.509, 6.682, 22.524], [0.01, 1.432, 22.524], [5.257, 4.188, 20.758], [5.517, 4.865, 16.89], [7.01, 9.123, 22.578], [8.047, 3.331, 15.808], [6.983, 2.806, 18.408], [5.168, 9.796, 14.328], [9.952, 2.567, 17.432], [3.64, 7.842, 18.741], [1.799, 5.91, 16.423], [6.523, 1.609, 17.499], [8.658, 8.736, 16.011], [9.703, 8.341, 14.947], [2.904, 6.09, 12.465], [1.866, 8.753, 16.73], [3.716, 2.947, 13.364], [9.967, 9.848, 14.497], [1.456, 3.43, 15.383], [0.126, 7.788, 18.848], [2.081, 10.016, 15.931], [9.249, 0.475, 17.678], [0.309, 0.13, 18.846], [7.313, 9.294, 17.854], [8.57, 5.975, 16.769]]}, "structure_after_r2SCAN": {"cell_angstrom": [10.5, 10.5, 28.0], "elements": "O O O O O O O O O Si O O Si Si O Si Si Si O O O O O O O Si O O O O O Si O O O O O O O O O O Si Si Si O Si O O O Si O O O Si Si O O Si Si Si O Si O Si Si O O Si O Si Si O Hf O O Hf Hf Hf O O Hf Hf O O O O Hf O O O O Hf Hf Hf Hf Hf O O O O Hf Hf O O O Hf O Hf O O O Hf Hf O O Hf O O Hf O Hf O O O Hf Hf O O O O O O Hf O O O O O O O O O O O O Be Be O Mg O Be Be O O Be Mg O Be O", "tags": "0110111011010100010100100010011100100001110011011111110100010000010011112111221212211112112211111122211222221222112122222212122111112212221211111111111111111111", "positions_angstrom": [[2.528, 2.356, 7.958], [2.859, 9.718, 9.679], [9.905, 0.672, 10.654], [9.384, 2.866, 5.685], [3.479, 10.219, 12.12], [0.386, 4.628, 11.692], [2.535, 9.646, 14.521], [5.701, 1.542, 8.343], [6.229, 2.99, 13.304], [2.052, 8.291, 9.975], [9.777, 0.232, 5.955], [2.592, 7.361, 11.107], [1.121, 2.605, 8.732], [0.96, 5.203, 15.125], [4.651, 5.591, 5.416], [5.046, 5.304, 8.57], [5.757, 1.38, 6.731], [9.764, 9.671, 10.01], [10.267, 6.33, 7.771], [1.572, 6.098, 13.927], [6.161, 8.542, 8.073], [0.676, 4.146, 8.576], [7.137, 8.015, 12.993], [8.3, 8.687, 6.404], [2.06, 7.514, 8.556], [2.782, 2.344, 6.34], [5.159, 2.346, 16.502], [6.246, 7.569, 5.63], [6.214, 5.723, 7.538], [8.602, 9.038, 10.948], [0.531, 8.753, 10.278], [9.349, 5.119, 11.511], [2.756, 3.814, 5.652], [6.211, 10.37, 6.256], [6.807, 2.31, 10.742], [10.495, 1.789, 7.891], [9.468, 9.701, 8.41], [2.093, 6.323, 6.246], [4.251, 1.66, 6.118], [4.4, 1.388, 10.443], [1.38, 2.451, 10.313], [6.986, 7.232, 10.41], [6.706, 8.83, 6.576], [8.045, 3.649, 6.272], [4.038, 10.292, 10.614], [3.489, 1.563, 13.989], [3.29, 5.213, 6.234], [4.015, 3.915, 14.524], [2.714, 3.705, 12.27], [4.796, 6.67, 9.413], [7.37, 2.724, 12.206], [5.299, 3.951, 9.482], [10.265, 10.227, 13.131], [8.989, 6.572, 12.205], [1.117, 7.121, 7.285], [9.875, 0.976, 12.258], [1.428, 1.684, 5.691], [7.371, 4.934, 5.444], [9.78, 4.975, 8.537], [1.262, 3.24, 11.723], [6.162, 5.963, 5.933], [6.855, 2.518, 6.295], [9.676, 9.382, 6.839], [8.59, 4.231, 7.712], [10.389, 1.69, 6.259], [5.799, 7.955, 9.548], [3.717, 4.89, 7.764], [0.492, 8.458, 6.594], [7.918, 7.76, 11.622], [9.125, 5.328, 9.946], [5.529, 2.341, 9.733], [3.69, 10.448, 13.679], [3.232, 9.326, 22.473], [4.864, 3.875, 18.381], [9.676, 5.383, 18.79], [3.001, 3.016, 17.864], [1.483, 2.925, 22.042], [1.484, 8.174, 22.04], [5.581, 7.932, 14.351], [6.735, 6.885, 22.409], [6.904, 0.47, 17.892], [3.232, 5.51, 20.942], [4.984, 8.174, 22.041], [3.881, 7.152, 13.696], [6.779, 5.537, 18.838], [4.388, 7.581, 16.163], [9.501, 0.728, 15.491], [-0.263, 0.261, 20.942], [8.536, 9.199, 17.38], [7.105, 8.069, 15.641], [-0.269, 4.076, 22.466], [4.982, 9.641, 20.653], [1.596, 8.808, 18.631], [4.911, 6.993, 18.148], [9.753, 2.714, 15.465], [8.432, 6.626, 14.736], [8.6, 7.279, 18.427], [6.646, 5.785, 14.371], [-0.266, 6.886, 22.409], [3.235, 1.636, 22.415], [1.484, 4.39, 20.651], [2.582, 7.521, 15.303], [8.274, 4.315, 17.905], [8.486, 9.645, 20.649], [1.486, 1.663, 20.461], [8.487, 6.916, 20.455], [8.483, 2.923, 22.035], [-0.266, 9.328, 22.466], [6.011, 4.043, 15.094], [6.731, 4.074, 22.462], [4.98, 1.662, 20.455], [6.735, 1.635, 22.406], [1.533, 1.618, 18.388], [3.187, 2.606, 15.871], [4.983, 6.913, 20.457], [8.301, 4.068, 12.107], [4.982, 2.924, 22.036], [8.483, 4.393, 20.648], [8.489, 1.665, 20.453], [-0.267, 5.51, 20.94], [1.486, 6.912, 20.457], [6.734, 0.258, 20.94], [9.852, 5.009, 14.807], [3.234, 4.077, 22.468], [5.286, 9.246, 10.406], [6.732, 5.51, 20.94], [3.234, 0.259, 20.946], [2.792, 0.216, 18.797], [6.562, 8.183, 18.47], [0.412, 2.217, 12.677], [1.871, 1.116, 16.34], [3.724, 5.433, 18.842], [1.486, 9.638, 20.649], [8.485, 8.177, 22.037], [8.414, 1.578, 12.711], [3.233, 6.885, 22.412], [-0.266, 1.635, 22.412], [4.981, 4.391, 20.646], [5.297, 4.992, 16.798], [6.734, 9.326, 22.466], [7.894, 3.433, 15.831], [6.748, 2.986, 18.369], [5.099, 9.857, 14.178], [9.844, 2.705, 17.424], [3.365, 8.045, 18.623], [1.555, 6.082, 16.345], [6.297, 1.776, 17.491], [8.356, 8.84, 15.947], [9.431, 8.474, 14.915], [2.781, 6.08, 12.429], [1.598, 8.915, 16.605], [3.634, 3.016, 13.306], [9.772, 9.964, 14.508], [1.29, 3.578, 15.328], [-0.147, 7.972, 18.73], [1.917, 10.169, 15.835], [9.0, 0.61, 17.6], [0.06, 0.282, 18.744], [7.048, 9.469, 17.83], [8.392, 6.08, 16.706]]}, "run_times": ["melt and quench of 2 cells with the learned potential PET-MAD, 64 runs (160 atoms): 1,995 to 9,053 s each on 4 vCPUs (AMD EPYC, Intel Xeon).", "r²SCAN relaxation, 128 runs (160 atoms): 138 to 1,126 s each on 16 vCPUs (AMD EPYC, Intel Xeon).", "HSE06 single point, 4 runs (160 atoms): 583 to 738 s each on 16 vCPUs (Intel Xeon)."]}